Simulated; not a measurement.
{"fragment": "Si2H6", "formula": "Si2H6", "face": "CoSi₂(111)", "about": "Part of a network of reactions for the thermal atomic layer deposition of CoSi2 on itself. The slab was cut from the crystal at rev-vdW-DF2's lattice (a = 5.349 Å), and is 10.7 Å thick, with its lowest 50% of atoms held and Si outermost. In rev-vdW-DF2 it had the lowest surface energy of 18 endings of 9 low-index faces that aren't polar, each in its smallest cell, at chemical potentials midway between those of the film's equilibria with its two neighbouring solids. In rev-vdW-DF2's tests of this slab with Cl, CO and an adatom, a finer k-mesh than the energies' moved an energy of adsorption by up to 0.02 eV (1.6%), a wider cell (where the site was the same) by 0.01 eV (1.2%), and more held layers by 0.09 eV (7.5%), where the percentages are of those energies' mean size.", "method": "Plane-wave PAW DFT. rev-vdW-DF2 made the structures and vibrations, from starts that learned potentials proposed, and r²SCAN+rVV10, optB88-vdW and RPBE are single points on those structures. optB88-vdW is close kin to rev-vdW-DF2, so their agreement shows little, and RPBE has no dispersion, so it binds large fragments too weakly. A star marks what is adsorbed. Each fragment is alone in its cell on a clean face, where a film that grows is crowded and rough. Energies are electronic, with no zero-point energy unless they say so. The slab is Co36Si72, with its lowest 54 atoms held, in a cell of 1.12 nm² by 30 Å, with a dipole correction. Its k-mesh is 2×2 shifted for structures and 3×3 shifted for energies, which are extrapolated from a Gaussian smearing of 0.2 eV. Each energy had a search for lower electronic states. rev-vdW-DF2's also tested for a magnet, and the other methods have spin only where it found one. Free molecules and solids were relaxed in rev-vdW-DF2 too, in cells and meshes of their own, and each method has one cutoff for them and the slab. Atoms count as bonded within 1.22 times the sum of their covalent radii plus 0.1 Å, and hollows of different stacking aren't told apart. Wavenumbers are with the slab held still, so by the reduced mass the stretch of a bond to one of its atoms is too low, by up to about half where that atom is much the lighter.", "search": "The learned potential PET-MAD relaxed 40 starts, which were made by bringing the free molecule down onto the face, so a form that lies behind a barrier isn't among them. It then tried 16 changes to the lowest. Another learned potential relaxed 96 more starts. DFT relaxed 5 of the proposed structures.", "known_errors": ["Against 9 binding energies of H, O and small molecules on Ru, Rh and Ir, derived from measurements, the mean absolute error was 0.33 eV (29% of the mean size) in rev-vdW-DF2, 0.49 (43%) in r²SCAN+rVV10, 0.33 (29%) in optB88-vdW and 0.29 (25%) in RPBE. In rev-vdW-DF2, all of them were too strong. RPBE's error is mostly that of NH₃ and two alkanes, which it binds too weakly or not at all. In rev-vdW-DF2, 7 differences between them of over 0.2 eV (0.61 on average) were 25% off, and 100% had the right sign. So rev-vdW-DF2 missed our pass mark (0.2 eV and 25%, with differences under 50% off and 85% right in sign). Trends between faces are barely tested. No measured case had a halogen, a precursor or a large ligand, or was on Mo or a compound.", "A random 75 early fragments were searched again, about three times as hard and from another seed. In rev-vdW-DF2 that found a state over 0.1 eV lower (3% of a mean formation energy) in 6 of them, by at most 0.8 eV. The larger ones among them had had about 50 to 65 starts on PET-MAD, where later ones have 112."], "adsorption_energy_eV": {"reaction": "Si2H6(g) → Si2H6*", "rev-vdW-DF2": -0.35, "r²SCAN+rVV10": -0.33, "optB88-vdW": -0.43, "RPBE": 0.19, "range": "0.62 eV, 191% of their mean size (0.10 eV without RPBE)", "signs": "differ, but only by RPBE's"}, "formation_energy_eV": {"reaction": "2 SiH4(g) → Si2H6* + H2(g)", "rev-vdW-DF2": -0.24, "r²SCAN+rVV10": -0.21, "optB88-vdW": -0.29, "RPBE": 0.31, "range": "0.60 eV, 229% of their mean size (0.08 eV without RPBE)", "signs": "differ, but only by RPBE's"}, "desorption": {"about": "Whole, by detailed balance with an ideal gas, assuming that every collision sticks with no barrier, on 15 sites a nm². It may react sooner. The adsorbate's atoms vibrate harmonically on a rigid slab, with imaginary modes and those under 50 cm⁻¹ raised to that, which understates the entropy of what is loosely bound.", "°C": [200, 300, 400], "rev-vdW-DF2_zero_point_change_on_adsorbing_eV": 0.02, "free_energy_of_adsorption_at_10_Pa_eV": {"rev-vdW-DF2": [0.74, 0.95, 1.16], "r²SCAN+rVV10": [0.75, 0.96, 1.17], "optB88-vdW": [0.66, 0.87, 1.08]}, "log10_rate_constant_per_s": {"rev-vdW-DF2": [11.9, 12.3, 12.6], "r²SCAN+rVV10": [12.0, 12.4, 12.7], "optB88-vdW": [11.0, 11.6, 12.0], "range": [1.0, 0.8, 0.7]}, "unbound_at_this_structure_or_too_weakly_bound_for_a_rate_in": ["RPBE"]}, "in_rev-vdW-DF2": {"bonded": "no bond to the slab", "bonds_to_the_slab_Å": "none, and the nearest contact is 3.19 Å", "own_bonds_Å": {"Si1–H2": 1.5, "Si1–H3": 1.5, "Si1–H4": 1.5, "Si1–Si5": 2.35, "Si5–H6": 1.5, "Si5–H7": 1.5, "Si5–H8": 1.5}, "bader_charge_e": -0.04, "bader_charges_e": {"Si1": 1.93, "H2": -0.66, "H3": -0.65, "H4": -0.64, "Si5": 1.93, "H6": -0.65, "H7": -0.65, "H8": -0.66}, "work_function_eV": {"clean": 5.15, "with_it": 5.12}, "largest_move_of_a_slab_atom_Å": 0.01, "wavenumbers_cm-1": "33 40 48 57 76 139 170 362 379 416 590 604 801 880 897 903 916 919 2127 2134 2137 2141 2150 2152", "structure_Å": "Si1 0.00 0.00 3.55; H2 0.84 -0.52 2.42; H3 -1.35 -0.64 3.47; H4 0.64 -0.40 4.84; Si5 -0.19 2.34 3.48; H6 1.14 2.96 3.18; H7 -0.65 2.84 4.82; H8 -1.18 2.79 2.45"}, "run_times": ["a search for a fragment's poses with the learned potential PET-MAD (116 atoms): 354 s on 16 vCPUs (AMD EPYC).", "relaxations with a learned potential, and not DFT (116 atoms): 8 s on one shared H100.", "rev-vdW-DF2 relaxation of a slab, 7 runs (108 to 116 atoms): 28 to 231 s each on 16 vCPUs (AMD EPYC).", "rev-vdW-DF2 single point on a slab, with a search for lower electronic states, 3 runs (108 to 116 atoms): 27 to 439 s each on 16 vCPUs (AMD EPYC).", "r²SCAN+rVV10 single point on a slab, with a search for lower electronic states, 2 runs (108 to 116 atoms): 159 to 207 s each on 16 vCPUs (AMD EPYC).", "optB88-vdW single point on a slab, with a search for lower electronic states, 2 runs (108 to 116 atoms): 43 to 90 s each on 16 vCPUs (AMD EPYC).", "RPBE single point on a slab, with a search for lower electronic states, 2 runs (108 to 116 atoms): 38 to 68 s each on 16 vCPUs (AMD EPYC).", "rev-vdW-DF2 force constants of an adsorbate by finite differences in the DFT code, 2 runs (116 atoms): 453 to 543 s each on 16 vCPUs (AMD EPYC)."]}